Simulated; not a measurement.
{"formula": "Ca2Pd2Al", "space_group": "Immm", "property": "orbital make-up of the electronic states", "method": {"name": "r²SCAN, with Löwdin's projections of the states", "program": "our DFT code", "known_error": "In our tests on 61 crystals, our DFT code and VASP agreed within 0.05 eV on a centre and 1 point on a share nine times in ten, but another choice of orbitals often changes a share by 10 to 60% of itself, and typically moves a centre by 0.1 eV, or by 0.3 for an early metal's d and 0.7 for a metal's p."}, "notes": ["Our DFT code projects the states on free atoms' orbitals, made orthogonal by Löwdin's method, and our own script averages over energy, so counts and shares are approximate.", "A shell's centre is the mean energy of the middle 80% of its filled states, over all its element's atoms, and its marks are the means around their 10% and 90% points. Its count includes its share of the bonds, so a formally empty shell has one too.", "Energies are from the Fermi level, and states are counted down to −12 eV, or −17 for Al 3p. A shell may have gaps between its marks, so its centre is a mean and needn't be a level. Weight in a distant band can pull a mark far out, and the centre too.", "Densities of states are of both spins, and are converged to about 5%, except beside narrow peaks and in dips. Those at the Fermi level are averaged over about 0.1 eV, so beside a steep edge they take in its tail.", "The rest of the states lies in shells that aren't named, such as most elements' outer s, or in no orbital, as between the atoms. Most metals' empty p shells aren't projected on, so their neighbours' counts and shares take in part of that weight.", "The empty d shell of Ca is projected on for the shares, and not for the counts.", "The d shell of Ca is wide enough to take in part of the neighbours' states, so its weight at the Fermi level can be too high."], "values": {"filled_shells": {"Pd 4d": {"electrons_per_atom": 9.5, "centre_eV": -3.34, "lower_mark_eV": -4.3, "upper_mark_eV": -2.3}, "Al 3p": {"electrons_per_atom": 2.6, "centre_eV": -2.5, "lower_mark_eV": -4.5, "upper_mark_eV": -0.3}}, "states_at_the_fermi_level_per_eV_per_atom": 0.41, "mean_states_per_eV_per_atom_in_ranges_from_the_fermi_level": {"−1.5 to 0 eV": 0.39, "−0.3 to 0 eV": 0.41, "0 to 0.3 eV": 0.46, "0 to 1.5 eV": 0.57}, "shares_at_the_fermi_level_percent": {"Al 3p": 37, "Ca 3d": 26, "Pd 4d": 14, "the rest": 23}, "states_at_the_fermi_level_per_eV_per_atom_of_its_element": {"Ca 3d": 0.27, "Pd 4d": 0.14, "Al 3p": 0.76}}, "structure": {"cell": {"a": 4.142, "b": 5.758, "c": 9.119}, "sites": [["Ca", "4i", 0, 0, 0.3042], ["Pd", "4g", 0, 0.2488, 0], ["Al", "2b", 0, 0.5, 0.5]], "relaxed_in": "r²SCAN", "starting_structure": "a calculated one from the Alexandria database"}, "ground_state": {"method": "r²SCAN", "program": "our DFT code", "energy_above_hull_meV_per_atom": 12, "magnetic_order": "none"}, "notes_on_the_results": {"notes": ["Within 1.5 eV of the Fermi level the density of states, per eV and atom and averaged over about 0.1 eV, is highest (0.80) at +1.45 eV. Within 1.5 eV of the Fermi level it is lowest (0.32) at the lower end of that range.", "The remaining notes are on the crystal's structure and ground state.", "The crystal lies 12 meV per atom above another structure of this formula, one from the Materials Project in space group C2/c."]}, "run_times": {"this_property": ["Our DFT code, r²SCAN single point with density of states, 2 runs (5 atoms, 10×10×10 k-mesh, 17×17×17 k-mesh for the density of states): 18 to 19 s each on 16 vCPUs (AMD EPYC).", "Of these, the runs added for the analysis of the shells (methods run: r²SCAN) used 4.8 vCPU-minutes.", "Of these, the runs added for the analysis of the Fermi level (methods run: r²SCAN) used 5.1 vCPU-minutes.", "A calculation may also rest on runs that weren't added for it."]}}